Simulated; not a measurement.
{"formula": "Cs2LiSrBr5", "space_group": "Cmc2_1", "property": "refractive index and optical absorption", "method": {"name": "r²SCAN+rVV10 by independent particles, moved to HSE06's gap, without excitons, local fields, phonons or spin–orbit coupling", "program": "dft", "known_error": "In our tests on 54 crystals with direct gaps over 1.2 eV, it missed the refractive index measured below the gap by 3% on average, while Abbe numbers were about a quarter too high, and absorption near the edge was often only half the measured."}, "notes": ["The onsets rest on HSE06's gap, which is too narrow in such halides, and leave out excitons, which lower a real edge and so take back part of that error. In our tests on five, that gap lay from 1.5 eV under the measured edge of absorption to 0.3 above it.", "The remaining notes are on the crystal's structure and ground state.", "The gap of a halide in r²SCAN+rVV10 is typically 25 to 35% too narrow, by our tests."], "caution": "Some of these results are doubtful; see the notes after them.", "values": {"refractive_index_at_long_wavelengths": 1.69, "electronic_permittivity": 2.85, "refractive_index_at_589_nm": 1.71, "refractive_index_at_589_nm_by_polarisation": {"along a": 1.72, "along b": 1.72, "along c": 1.7}, "birefringence_at_long_wavelengths": 0.016, "birefringence_at_589_nm": 0.017, "abbe_number": 38, "onset_of_direct_absorption_at_1_per_μm_eV": 5.62, "onset_above_band_gap_eV": 0.12, "onset_of_direct_absorption_at_10_per_μm_eV": 6.59, "direct_absorption_at_589_nm_per_μm": 0, "efficiency_of_an_ideal_solar_cell_0.5_μm_thick_by_direct_absorption_percent": 0.0}, "structure": {"cell": {"a": 4.613, "b": 19.676, "c": 14.626}, "sites": [["Cs", "4a", 0, 0.1111, 0], ["Cs", "4a", 0, 0.1315, 0.3562], ["Li", "4a", 0, 0.4551, 0.2603], ["Sr", "4a", 0, 0.1917, 0.6641], ["Br", "4a", 0, 0.037, 0.6791], ["Br", "4a", 0, 0.2989, 0.0277], ["Br", "4a", 0, 0.3208, 0.3047], ["Br", "4a", 0, 0.3425, 0.6762], ["Br", "4a", 0, 0.5059, 0.4119]], "relaxed_in": "r²SCAN+rVV10", "starting_structure": "a calculated one from the Alexandria database"}, "ground_state": {"method": "r²SCAN+rVV10", "program": "dft", "energy_above_hull_meV_per_atom": 26, "magnetic_order": "none"}, "notes_on_the_results": {"notes": ["Every transition is moved up by 0.64 eV, which makes the least direct gap 5.50 eV, as in HSE06. That is also its band gap.", "The transition across r²SCAN+rVV10's least direct gap, at Γ, is weak: its Kane energy 2|p|²/m is 0.84 eV, as a mean over polarisations (2.5 along a, 0.00 along b and 0.00 along c). The first transition at that point whose mean Kane energy is 1 eV or more lies 0.11 eV higher.", "Some polarisation reaches 1 per μm at 5.55 eV, and at 5.67 eV all of them do, a spread of 0.11 eV. By axis, it is first reached at 5.55 eV along a, 5.61 eV along b and 5.67 eV along c.", "Up to 12 eV, the mean ε₂, smoothed, has a peak of 4.6 at 8.5 eV.", "Spin–orbit coupling, which is left out, narrows the least direct gap by 0.15 eV, and may move the onsets by as much."]}, "run_times": {"this_property": ["HSE06 single point with band energies (18 atoms, 10 k-points, bands at 1 k-point): 47 s on 32 vCPUs (AMD EPYC).", "r²SCAN+rVV10 single point with independent-particle optics, 2 runs (18 atoms, 24 k-points): 1.7 min (1 k-point for the optics, 70 empty bands) and 18 min (122 empty bands) on 4 vCPUs (Intel Xeon).", "Together these used 1.7 vCPU-hours."]}}